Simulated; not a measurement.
{"fragment": "CH2CHC", "formula": "C3H3", "face": "tetragonal MoSi₂(110)", "about": "Part of a network of reactions for the thermal atomic layer deposition of MoSi2 on itself. The slab was cut from the crystal at rev-vdW-DF2's lattice (a = 3.215, c = 7.867 Å), and is 6.8 Å thick, with its lowest 50% of atoms held and Mo and Si outermost. In rev-vdW-DF2 its surface energy is 8% above that of the lowest face that was tried, (112), at chemical potentials midway between those of the film's equilibria with its two neighbouring solids. In rev-vdW-DF2's tests of this slab with Cl, CO and an adatom, a finer k-mesh than the energies' moved an energy of adsorption by up to 0.005 eV (0.2%), a wider cell (where the site was the same) by 0.007 eV (0.3%), and more held layers by 0.04 eV (2.1%), where the percentages are of those energies' mean size. The film is taken to be this form of the crystal, though it may grow in another, or be amorphous.", "method": "Plane-wave PAW DFT. rev-vdW-DF2 made the structures and vibrations, from starts that learned potentials proposed, and r²SCAN+rVV10, optB88-vdW and RPBE are single points on those structures. optB88-vdW is close kin to rev-vdW-DF2, so their agreement shows little, and RPBE has no dispersion, so it binds large fragments too weakly. A star marks what is adsorbed. Each fragment is alone in its cell on a clean face, where a film that grows is crowded and rough. Energies are electronic, with no zero-point energy unless they say so. The slab is Mo28Si56, with its lowest 42 atoms held, in a cell of 1.25 nm² by 25 Å, with a dipole correction. Its k-mesh is 2×2 shifted for structures and 3×3 for energies, which are extrapolated from a Gaussian smearing of 0.2 eV. Each energy had a search for lower electronic states. rev-vdW-DF2's also tested for a magnet, and the other methods have spin only where it found one. Free molecules and solids were relaxed in rev-vdW-DF2 too, in cells and meshes of their own, and each method has one cutoff for them and the slab. Atoms count as bonded within 1.22 times the sum of their covalent radii plus 0.1 Å, and hollows of different stacking aren't told apart. Wavenumbers are with the slab held still, so by the reduced mass the stretch of a bond to one of its atoms is too low, by up to about half where that atom is much the lighter.", "search": "The learned potential PET-MAD relaxed 112 starts, which were made by docking it at random sites. It then tried 64 changes to the lowest. Another learned potential relaxed 144 more starts. DFT relaxed 4 of the proposed structures.", "known_errors": ["Against 9 binding energies of H, O and small molecules on Ru, Rh and Ir, derived from measurements, the mean absolute error was 0.33 eV (29% of the mean size) in rev-vdW-DF2, 0.49 (43%) in r²SCAN+rVV10, 0.33 (29%) in optB88-vdW and 0.29 (25%) in RPBE. In rev-vdW-DF2, all of them were too strong. RPBE's error is mostly that of NH₃ and two alkanes, which it binds too weakly or not at all. In rev-vdW-DF2, 7 differences between them of over 0.2 eV (0.61 on average) were 25% off, and 100% had the right sign. So rev-vdW-DF2 missed our pass mark (0.2 eV and 25%, with differences under 50% off and 85% right in sign). Trends between faces are barely tested. No measured case had a halogen, a precursor or a large ligand, or was on Mo or a compound.", "A random 75 early fragments were searched again, about three times as hard and from another seed. In rev-vdW-DF2 that found a state over 0.1 eV lower (3% of a mean formation energy) in 6 of them, by at most 0.8 eV. The larger ones among them had had about 50 to 65 starts on PET-MAD, where later ones have 112."], "first_starts_that_became_something_else_on_PET-MAD": {"cyclo[CCH2CH]*": 2}, "formation_energy_eV": {"reaction": "3 CH4(g) → CH2CHC* + 4.5 H2(g)", "rev-vdW-DF2": 2.39, "r²SCAN+rVV10": 2.73, "optB88-vdW": 2.41, "RPBE": 3.45, "range": "1.06 eV, 39% of their mean size (0.34 eV without RPBE)", "signs": "agree"}, "in_rev-vdW-DF2": {"bonded": "C to 1 Mo and 2 Si; C to 1 Mo (×2)", "bonds_to_the_slab_Å": {"C1–Si(s)": [1.88, 1.89], "C1–Mo(s)": [2.31], "C2–Mo(s)": [2.33], "C4–Mo(s)": [2.44]}, "own_bonds_Å": {"C1–C2": 1.43, "C2–H3": 1.1, "C2–C4": 1.41, "C4–H5": 1.09, "C4–H6": 1.09}, "bader_charge_e": -1.71, "bader_charges_e": {"C1": -1.54, "C2": -0.09, "H3": 0.04, "C4": -0.17, "H5": 0.03, "H6": 0.04}, "work_function_eV": {"clean": 4.45, "with_it": 4.33}, "d_band_centre_of_the_bonded_atoms_when_clean_eV": -0.11, "largest_move_of_a_slab_atom_Å": 0.2, "wavenumbers_cm-1": "137 193 297 319 487 515 654 721 858 898 979 1150 1210 1368 1452 2990 3020 3109", "poses_and_their_eV_above_it_on_the_structures_mesh": [["C to 1 Mo and 2 Si; C to 1 Mo (×2)", 0.0], ["C to 2 Mo and 2 Si; C to 1 Mo (×2)", 0.0], ["C to 2 Mo and 2 Si; C to 1 Mo (×2)", 0.02]], "structure_Å": "C1 0.00 0.00 1.18; C2 0.05 -1.09 2.11; H3 1.03 -1.39 2.50; C4 -1.06 -1.91 2.36; H5 -2.07 -1.49 2.39; H6 -0.92 -2.82 2.96; Si(s) 1.42 0.19 -0.04; Si(s) -1.37 0.60 0.04; Mo(s) -0.45 -1.94 0.00"}, "run_times": ["a search for a fragment's poses with the learned potential PET-MAD (90 atoms): 618 s on 16 vCPUs (Intel Xeon).", "relaxations with a learned potential, and not DFT (90 atoms): 23 s on one shared H100.", "rev-vdW-DF2 relaxation of a slab, 5 runs (84 to 90 atoms): 23 to 192 s each on 16 vCPUs (AMD EPYC, Intel Xeon).", "rev-vdW-DF2 single point on a slab, with a search for lower electronic states, 4 runs (84 to 90 atoms): 23 to 505 s each on 16 vCPUs (AMD EPYC, Intel Xeon).", "r²SCAN+rVV10 single point on a slab, with a search for lower electronic states, 2 runs (84 to 90 atoms): 89 to 410 s each on 16 vCPUs (AMD EPYC, Intel Xeon).", "optB88-vdW single point on a slab, with a search for lower electronic states, 2 runs (84 to 90 atoms): 34 to 45 s each on 16 vCPUs (AMD EPYC).", "RPBE single point on a slab, with a search for lower electronic states, 2 runs (84 to 90 atoms): 37 to 46 s each on 16 vCPUs (AMD EPYC, Intel Xeon).", "rev-vdW-DF2 force constants of an adsorbate by finite differences in the DFT code (90 atoms): 1,740 s on 16 vCPUs (Intel Xeon)."]}